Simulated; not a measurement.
{"formula": "TaMoB2", "space_group": "Amm2", "property": "electric field gradients and quadrupole couplings", "method": {"name": "r²SCAN", "program": "dft", "known_error": "In our tests on 74 crystals, 83 quadrupole couplings of various elements lay typically 10% from the measured ones, and within 25% four times in five, though small ones can be far off."}, "notes": ["The gradients are for atoms at rest. Vzz is the tensor's principal value of largest size. A coupling is the size of eQVzz/h, for the isotope's tabulated quadrupole moment Q (Stone, IAEA, INDC(NDS)-0833, 2021). A site's number counts its element's sites in the structure's order.", "Spin–orbit coupling is left out, which can move the gradients at and beside Ta. In our tests it moved some heavy elements' by next to nothing, and Bi's in Bi₂Se₃ by over half."], "caution": "Some of these results are doubtful; see the notes after them.", "values": {"sites": {"Ta": {"Vzz_1e21_V_per_m2": 2.78, "asymmetry": 0.39, "isotope": "181Ta", "quadrupole_coupling_size_MHz": 213, "highest_NQR_line_MHz": 45.0}, "Mo": {"Vzz_1e21_V_per_m2": -3.07, "asymmetry": 0.91, "isotope": "95Mo", "quadrupole_coupling_size_MHz": 1.64, "highest_NQR_line_MHz": 0.439}, "B1": {"Vzz_1e21_V_per_m2": 0.3, "asymmetry": 0.09, "Vzz_axis": "along a", "isotope": "11B", "quadrupole_coupling_size_MHz": 0.293, "highest_NQR_line_MHz": 0.146}, "B2": {"Vzz_1e21_V_per_m2": -0.29, "asymmetry": 0.9, "Vzz_axis": "along b", "isotope": "11B", "quadrupole_coupling_size_MHz": 0.285, "highest_NQR_line_MHz": 0.16}}}, "structure": {"cell": {"a": 3.117, "b": 3.225, "c": 8.557}, "sites": [["Ta", "2a", 0, 0, 0], ["Mo", "2b", 0.5, 0, 0.2908], ["B", "2a", 0, 0, 0.7064], ["B", "2b", 0.5, 0, 0.587]], "relaxed_in": "r²SCAN", "starting_structure": "a calculated one from the Materials Project"}, "ground_state": {"method": "r²SCAN", "program": "dft", "energy_above_hull_meV_per_atom": 0, "magnetic_order": "none"}, "notes_on_the_results": {"notes": ["By Löwdin's projections, B1's p orbital along the axis of Vzz holds 0.81 electrons, and the two across it 0.91 each on average; B2's p orbital along the axis of Vzz holds 0.93 electrons, and the two across it 0.86 each on average. These counts move charge from anions to cations, so they compare only between sites with like neighbours, and to about 0.03 electron. In our tests an imbalance of under 0.2 electron followed the gradient poorly.", "At Ta and Mo, a coarser mesh of k-points may change the gradient by up to a quarter, or by 0.04 × 10²¹ V/m² where it is small.", "Where the asymmetry is near 1, Vzz's sign and axis say little."]}, "run_times": {"this_property": ["r²SCAN single point with electric field gradients, 2 runs (4 atoms): 14 s (9,438 k-points) and 20 s (23,322 k-points) on 16 vCPUs (AMD EPYC).", "r²SCAN single point (4 atoms, 5,040 k-points): 34 s on 4 vCPUs (AMD EPYC).", "Together these used 11 vCPU-minutes."]}}